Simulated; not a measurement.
{"formula": "Sr3Au2Ga9", "space_group": "Immm", "property": "optical response and colour of a metal", "method": {"name": "r²SCAN", "program": "dft", "known_error": "In our tests on 21 metals, its reflectance near 633 nm missed the measured one by 4 percentage points in the median, but by 19 to 28 in copper, TiN and AuAl₂, and in an earlier test by 38 in VN."}, "notes": ["The spectrum is that of independent particles, without local fields or spin–orbit coupling. The free electrons' damping isn't calculated, but taken as 0.1 eV. The transitions between bands are smeared by 0.1 eV, and their lifetimes, which would smooth peaks and dips, are left out.", "A reflectance is a flat surface's at normal incidence, and the colour is that of its mirror reflection in daylight. They and ε are means over polarisations. The film is free-standing and has that mean ε, and the sunlight is AM1.5G. The sphere is far smaller than the wavelength, and a value for a range is a mean over photon energy.", "The lowest plasmon is taken as the first energy at which ε₁ rises through zero with an ε₂ under 2, or under 5 if that zero is sharp. The strongest peak of energy loss can lie far higher. Over 8 eV ε₁ often grazes zero, so the plasmon can be many eV wide, and another zero could have counted. Its energy hasn't been tested against measurement."], "values": {"unscreened_plasma_energy_of_free_electrons_eV": 4.09, "least_unscreened_plasma_energy_over_polarisations_eV": 3.78, "polarisation_of_plasmon_and_onset": "along a", "lowest_plasmon_eV": 12.73, "interband_onset_eV": null, "reflectance_percent": {"450 nm": 63, "550 nm": 63, "633 nm": 61, "650 nm": 62}, "permittivity_at_633_nm": {"ε1": -2.7, "ε2": 25}, "interband_ε2": {"0.5 eV": 59, "0.75 eV": 66, "1 eV": 52, "1.25 eV": 36, "1.5 eV": 28, "2 eV": 25, "3 eV": 14, "5 eV": 5.0}, "plasmonic_quality_−ε1/ε2_at_633_nm": 0.11, "colour_CIELAB": {"L*": 83, "a*": -1, "b*": -1, "C*": 1}, "sunlight_absorbed_by_an_opaque_piece_percent": 35, "daylight_through_a_10_nm_film_percent": 17, "width_of_hyperbolic_range_eV": 0.0, "absorption_of_a_small_sphere_in_water_um2_per_um3": {"400 to 700 nm": 13, "700 to 1350 nm": 4.1}, "mean_interband_ε2_from_800_to_2500_nm": 48}, "structure": {"cell": {"a": 4.433, "b": 10.042, "c": 13.071}, "sites": [["Sr", "2a", 0, 0, 0], ["Sr", "4i", 0, 0, 0.3135], ["Au", "4h", 0, 0.2203, 0.5], ["Ga", "2d", 0.5, 0, 0.5], ["Ga", "8l", 0, 0.2749, 0.1402], ["Ga", "8l", 0, 0.3693, 0.3339]], "relaxed_in": "r²SCAN", "starting_structure": "a calculated one from the Alexandria database"}, "ground_state": {"method": "r²SCAN", "program": "dft", "energy_above_hull_meV_per_atom": 92, "magnetic_order": "none"}, "notes_on_the_results": {"notes": ["The free electrons' plasma energy is 4.09 eV (4.6 along a, 3.8 along b and 3.8 along c). The plasmon is given for light polarised along a, where the crystal conducts best. That polarisation's ε₁ first rises through zero at 1.52 eV, but with an ε₂ of 20 that is too damped to count as a plasmon. The lowest zero that is sharp, or has little loss, is the plasmon at 12.73 eV.", "For light polarised along a, the ε₂ of the transitions between bands is already over 1 at 0.3 eV, the lowest energy that is looked at, so no onset is given. A clear window, in which it stays under 1 just above the plasmon, is looked for only where the plasmon lies under 5 eV.", "At 633 nm, by axis, ε is 6.8 + 24i along a, −10 + 15i along b and −4.7 + 35i along c. Depending on the polarisation, it reflects 53% along a, 66% along b and 65% along c, a contrast of 13 points.", "The absorption of a small sphere of it in water has no strong, clear peak between 0.5 and 5 eV, but rises to 107 μm² per μm³ by 5 eV. The sphere's plasmon needs ε₁ near −3.5 and a small ε₂.", "From 1.15 eV to 2.21 eV, ε₁ is negative for one polarisation and positive for another, and that is the widest of several such stretches. But to count as hyperbolic it has to be larger in size than ε₂ in both, and no such range is 0.05 eV wide. Within that stretch it comes nearest at 2.00 eV, where ε is 7.4 + 25i along a, −9.1 + 15i along b and −5.9 + 35i along c."]}, "run_times": {"this_property": ["r²SCAN single point with independent-particle optics (14 atoms, 288 k-points, 144-point k-mesh for the optics, 193 bands, k·p interpolation between the k-points): 61 s on 16 vCPUs (Intel Xeon)."]}}